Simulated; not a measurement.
{"formula": "C9H18AgClN6S3", "space_group": "R3c", "property": "refractive index and optical absorption", "method": {"name": "r²SCAN+rVV10 by independent particles, moved to HSE06's gap, without excitons, local fields, phonons or spin–orbit coupling", "program": "dft", "known_error": "In our tests on 54 crystals with direct gaps over 1.2 eV, it missed the refractive index measured below the gap by 3% on average, while Abbe numbers were about a quarter too high, and absorption near the edge was often only half the measured."}, "notes": ["Local fields would lower the index and the absorption most for light polarised perpendicular to its chains.", "Coordinates of k are in the reciprocal axes of the conventional cell.", "The remaining notes are on the crystal's structure and ground state.", "r²SCAN+rVV10 puts Cu's and Ag's filled d levels too high, so such a compound's gap is typically 0.6 to 1.1 eV too narrow, and can close."], "structure": {"cell": {"a": 14.624, "c": 12.107}, "sites": [["Ag", "6a", 0, 0, 0.002], ["C", "18b", 0.0077, 0.4182, 0.4602], ["C", "18b", 0.0685, 0.5238, 0.6151], ["C", "18b", 0.1115, 0.4085, 0.8848], ["N", "18b", 0.0658, 0.2343, 0.8547], ["N", "18b", 0.1576, 0.3682, 0.965], ["H", "18b", 0.0031, 0.3086, 0.7549], ["H", "18b", 0.0326, 0.2905, 0.254], ["H", "18b", 0.046, 0.1634, 0.8187], ["H", "18b", 0.1377, 0.3488, 0.7294], ["H", "18b", 0.1689, 0.4878, 0.8575], ["H", "18b", 0.1842, 0.4028, 0.0395], ["S", "18b", 0.0399, 0.1879, 0.533], ["Cl", "6a", 0, 0, 0.2678]], "relaxed_in": "r²SCAN+rVV10", "starting_structure": "a measured one from the Crystallography Open Database"}, "values": {"refractive_index_at_long_wavelengths": 1.82, "electronic_permittivity": 3.33, "refractive_index_at_589_nm": 1.87, "refractive_index_at_589_nm_by_polarisation": {"across c": 1.87, "along c": 1.86}, "birefringence_at_long_wavelengths": 0.011, "birefringence_at_589_nm": 0.012, "abbe_number": 28, "onset_of_direct_absorption_at_1_per_μm_eV": 4.6, "onset_above_band_gap_eV": 0.1, "onset_of_direct_absorption_at_10_per_μm_eV": 4.84, "direct_absorption_at_589_nm_per_μm": 0, "efficiency_of_an_ideal_solar_cell_0.5_μm_thick_by_direct_absorption_percent": 0.0}, "ground_state": {"method": "r²SCAN+rVV10", "program": "dft", "energy_above_hull_meV_per_atom": 130, "magnetic_order": "none"}, "notes_on_the_results": {"notes": ["Every transition is moved up by 0.99 eV, which makes the least direct gap 4.52 eV, as in HSE06. That is also its band gap, to within 0.02 eV.", "The transition across r²SCAN+rVV10's least direct gap, at a point near k = (0.96, 0.04, 0), is forbidden or nearly so: its Kane energy 2|p|²/m is under 0.01 eV. The first transition at that point whose mean Kane energy is 1 eV or more lies 1.07 eV higher.", "Some polarisation reaches 1 per μm at 4.58 eV, and at 4.76 eV all of them do, a spread of 0.18 eV. By axis, it is first reached at 4.76 eV across c and 4.58 eV along c.", "Up to 12 eV, the mean ε₂, smoothed by 0.1 eV, has peaks of 2.2 at 5.0 eV, 4.4 at 6.0 eV, 2.7 at 9.9 eV and 3.5 at 11.6 eV.", "The onsets share the error of HSE06's gap. In our tests on crystals other than halides to which it gave 4 to 6 eV, HSE06 missed 14 measured band gaps by 0.4 eV on average, nearly always too narrow, and 28 edges of absorption by as much, either way."]}, "run_times": {"this_property": ["HSE06 single point with band energies (76 atoms, 2×2×2 k-mesh, bands at 2 k-points): 68 s on 16 vCPUs (Intel Xeon).", "r²SCAN+rVV10 single point with independent-particle optics (76 atoms, 3×3×3 k-mesh, 310 bands, k·p interpolation between the k-points): 90 s on 16 vCPUs (Intel Xeon).", "r²SCAN+rVV10 single point with independent-particle optics (76 atoms, 3×3×3 k-mesh, 1 k-point for the optics, 114 empty bands): 45 s on 16 vCPUs (Intel Xeon).", "Together these used 54 vCPU-minutes."]}}